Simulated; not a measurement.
{"formula": "Cs5KI6", "space_group": "C2/m", "property": "orbital make-up of the electronic states", "method": {"name": "r²SCAN+rVV10, with Löwdin's projections of the states", "program": "our DFT code", "known_error": "In our tests on 61 crystals, our DFT code and VASP agreed within 0.05 eV on a centre and 1 point on a share nine times in ten, but another choice of orbitals often changes a share by 10 to 60% of itself, and typically moves a centre by 0.1 eV, or by 0.3 for an early metal's d and 0.7 for a metal's p."}, "notes": ["Our DFT code projects the states on free atoms' orbitals, made orthogonal by Löwdin's method, and our own script averages over energy, so counts and shares are approximate.", "A shell's centre is the mean energy of the middle 80% of its filled states, over all its element's atoms, and its marks are the means around their 10% and 90% points. Its count includes its share of the bonds, so a formally empty shell has one too.", "Energies are from the valence-band top, and states are counted down to −17 eV. A shell may have gaps between its marks, so its centre is a mean and needn't be a level. Weight in a distant band can pull a mark far out, and the centre too.", "The shares of the highest filled and the lowest empty state are means over any states that are degenerate with them. Those within 0.3 eV can differ, since a flatter band nearby can outweigh that state.", "The empty d shell of Cs isn't projected on, so the other atoms' shares take in part of that weight.", "These states are calculated without spin–orbit coupling, which would split Cs 5p and I 5p.", "The remaining notes are on the crystal's structure and ground state.", "The gap of a halide in r²SCAN+rVV10 is typically 25 to 35% too narrow, by our tests.", "With spin–orbit coupling a gap in r²SCAN+rVV10 is usually too narrow, so it needn't be nearer the real one than the gap without."], "caution": "Some of these results are doubtful; see the notes after them.", "structure": {"cell": {"a": 9.279, "b": 16.047, "c": 9.26, "beta": 109.55}, "sites": [["Cs", "2a", 0, 0, 0], ["Cs", "4g", 0, 0.3277, 0], ["Cs", "4h", 0, 0.1648, 0.5], ["K", "2d", 0, 0.5, 0.5], ["I", "4i", 0.2653, 0, 0.7452], ["I", "8j", 0.2375, 0.3412, 0.7386]], "relaxed_in": "r²SCAN+rVV10", "starting_structure": "a calculated one from the Alexandria database"}, "values": {"filled_shells": {"Cs 5p": {"electrons_per_atom": 6.0, "centre_eV": -6.84, "lower_mark_eV": -7.0, "upper_mark_eV": -6.7}, "K 3p": {"electrons_per_atom": 6.0, "centre_eV": -12.34, "lower_mark_eV": -12.4, "upper_mark_eV": -12.3}, "I 5p": {"electrons_per_atom": 5.8, "centre_eV": -0.37, "lower_mark_eV": -0.7, "upper_mark_eV": -0.1}}, "shares_within_0.3_eV_of_the_valence_band_top_percent": {"I 5p": 97, "the rest": 3}, "shares_within_0.3_eV_of_the_conduction_band_bottom_percent": {"I 5p": 2, "the rest": 98}, "shares_of_the_highest_filled_state_percent": {"I 5p": 98, "the rest": 2}, "shares_of_the_lowest_empty_state_percent": {"the rest": 100}}, "ground_state": {"method": "r²SCAN+rVV10", "program": "our DFT code", "energy_above_hull_meV_per_atom": 41, "magnetic_order": "none"}, "notes_on_the_results": {"notes": ["The highest energy at which Cs 5p holds most of the states is −6.72 eV, and the next band begins 5.75 eV above that. The highest energy at which K 3p holds most of the states is −12.32 eV, and the next band begins 1.65 eV above that.", "The rest of the states lies in shells that aren't named, such as most elements' outer s, or in no orbital, as between the atoms. At the conduction-band bottom it is so large that the named shells are a poor description. Most metals' empty p shells aren't projected on, so their neighbours' counts and shares take in part of that weight."]}, "run_times": {"this_property": ["Our DFT code, r²SCAN+rVV10 single point with density of states (12 atoms, 48 k-points, 448-point k-mesh for the density of states): 1.8 min on 16 vCPUs (Intel Xeon)."]}}